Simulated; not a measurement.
{"formula": "Y2O3", "space_group": "Ia-3", "property": "the elastic constants, and the bulk, shear and Young's moduli", "method": {"name": "small strains, starting from the crystal as relaxed in r²SCAN", "program": "our DFT code", "run_in": "r²SCAN", "as_run": ["Our DFT code strained the relaxed crystal, in r²SCAN."], "in_general": "The cell is strained slightly along each independent direction, its atoms are relaxed, and the elastic constants are read from the stresses, in the ground state's own method and magnetic order. The moduli are Hill's means for a dense polycrystal at 0 K. They say how a perfect crystal gives at first, and nothing of when it yields or breaks. Our DFT code, VASP or ABINIT gives the forces and stresses, and our own scripts fit the constants to them. Outside our DFT code they also relax the atoms, and they correct VASP's stress for its cutoff."}, "notes": ["Our DFT code strained the relaxed crystal, in r²SCAN."], "structure": {"cell": {"a": 10.61}, "sites": [["Y", "8a", 0, 0, 0], ["Y", "24d", 0.2825, 0, 0.25], ["O", "48e", 0.0983, 0.1408, 0.6299]], "relaxed_in": "r²SCAN", "starting_structure": "a measured one from the Crystallography Open Database"}, "values": {"bulk_modulus_in_GPa": 149, "shear_modulus_in_GPa": 66, "Young's_modulus_in_GPa": 173}, "notes_on_the_results": {"notes": ["Elastic constants in GPa (atoms relaxed under strains of about 1%): C₁₁ = 223, C₁₂ = 112, C₄₄ = 74.6.", "A polycrystal, by Hill's mean: bulk modulus 149 GPa, shear modulus 66.1 GPa, Young's modulus 173 GPa, Poisson's ratio 0.31."]}, "run_times": {"this_calculation": ["Our DFT code, r²SCAN relaxation in a fixed cell for the elastic constants, 3 runs (40 atoms, 32 k-points): from 35 s (3 steps) to 76 s (5 steps) on 16 vCPUs, summing to 2.6 min."]}}